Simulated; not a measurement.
{"formula": "MnRh6Cu", "space_group": "P4/mmm", "property": "magnetocrystalline anisotropy and orbital moments", "method": {"name": "r²SCAN with spin–orbit coupling, in the projected form, by second variation, summed by tetrahedra", "program": "dft", "known_error": "On 20 ferromagnetic metals in our tests, given their measured structures and orders, it had the measured easy direction for 16 and the anisotropy constant within a factor of two for 10, but another order can reverse its sign. r²SCAN has no unique form for spins that can tilt. On 60 random magnets with small cells, in the DFT code but with smearing, older PAW data and coarser k-meshes, the spin–orbit part in its multicollinear form, which we trust less, differed from the projected form's by a median of 21%, and had the other sign for 6. In the projected form, second variation came within 10% of self-consistent runs for 56 of the 58 of those that had both."}, "notes": ["In the calculated order, spins are opposed in all of the Mn–Mn pairs at 3.78 Å and in none at 5.35 Å. The real crystal's pattern can be another.", "The anisotropy is for 0 K, and includes the dipolar energy. We haven't tested the orbital moments against measurements.", "The remaining notes are on the crystal's structure and ground state.", "r²SCAN can give a metal moments that are too large, or that the real one lacks, and can choose the wrong order."], "structure": {"cell": {"a": 3.784, "c": 7.538}, "sites": [["Mn", "1a", 0, 0, 0], ["Rh", "1c", 0.5, 0.5, 0], ["Rh", "1d", 0.5, 0.5, 0.5], ["Rh", "4i", 0, 0.5, 0.2509], ["Cu", "1b", 0, 0, 0.5]], "relaxed_in": "r²SCAN", "starting_structure": "a calculated one from the Alexandria database"}, "values": {"anisotropy_constant_MJ_per_m3": 0.47, "anisotropy_energy_meV_per_magnetic_atom": 0.31, "easy_axis": "c", "direction_is_clear_of_the_k_point_error": true, "orbital_moments_μB": {"spins along c": {"Mn": 0.028}, "spins along a": {"Mn": 0.03}}}, "ground_state": {"method": "r²SCAN", "program": "dft", "energy_above_hull_meV_per_atom": 61, "magnetic_order": "antiferromagnetic"}, "notes_on_the_results": {"notes": ["Spin–orbit coupling is added to the collinear state by second variation. In r²SCAN the spin moments within atomic spheres are Mn ±3.66 μB.", "The easy axis is c. Spins at right angles to it, along a, cost 0.315 meV per magnetic atom more, so K = 0.47 MJ/m³, to within about 0.05 from the k-points and how they are summed.", "In meV per magnetic atom, the energy along a less that along c is made of +0.307 from spin–orbit coupling in second variation with smearing, −0.015 from removing the smearing and +0.023 from the dipolar fields between the atoms (without a sample's shape). Half the change in each element's spin–orbit energy is Mn −0.073, Rh +0.467, Cu −0.119. That splits what two elements cause together equally between them, and would add up to the first part if second order were exact.", "Orbital moments are means over a site's atoms, projected on orthogonalised (Löwdin) atomic orbitals, in second variation, and positive where parallel to the atom's spin.", "The dipolar part is summed over the spin density of the run without spin–orbit coupling. It leaves out each atom's field on itself, taking an atom to be all the points that lie nearest to it. With touching spheres as the atoms, it would be +0.022 meV per magnetic atom, in place of +0.023.", "In its projected form, r²SCAN sees the spin density only along the direction that is being tested, so a tilt of the spins away from that direction has no exchange field.", "The finest k-mesh has 1,944 points. The directions' energies are summed on it by tetrahedra, which have no smearing but converge more slowly with the k-mesh. The density, the spin and orbital moments and the elements' shares have a Gaussian smearing of 0.1 eV. The PAW data and the cutoff, of 528 eV, are the defaults of the DFT code."]}, "run_times": {"this_property": ["r²SCAN single point (16 atoms, 243 k-points, spin-polarised): 21 s on 8 vCPUs (Intel Xeon).", "NumPy and SciPy, dipolar sum over the spin density: 5 s on 8 vCPUs (Intel Xeon).", "r²SCAN single point with force-theorem magnetic anisotropy, continued from the converged state (16 atoms, 243 k-points, 1,944-point k-mesh for the non-self-consistent bands, spin-polarised): 21 min on 8 vCPUs (Intel Xeon).", "Together these used 2.9 vCPU-hours."]}}